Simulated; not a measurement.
{"formula": "CaCuP2O7", "space_group": "P2_1/c", "property": "the electronic and static permittivities, Born charges and optical vibrations at Γ", "method": {"name": "the dielectric response, starting from the crystal as relaxed in HSEsol", "program": "our DFT code", "run_in": "HSEsol", "as_run": ["Our DFT code calculated the response to a field and the vibrations at Γ by perturbation theory in HSEsol, for the relaxed crystal, in its magnetic order. The force constants come from a coarser k-mesh than usual, on which soft polar vibrations come out too soft."], "by_quantity": ["birefringence: HSEsol, of the electrons alone, at long wavelengths; in size", "refractive index: HSEsol, of the electrons alone, at long wavelengths"], "in_general": "Perturbation theory gives the electronic permittivity and, except in most magnets, the Born charges. Where it can't take the ground state's functional, another stands in. Harmonic vibrations give the ions' part. Against measurements, r²SCAN's electronic permittivity was typically 5% off (HSE06's 2%), at worst 31% high or 66% low, and the top frequency 3%. Across 120 crystals, r²SCAN's static permittivity was typically 4% off below 20, and 21% above. Our DFT code gives the electrons' response and force constants. A repeat uses VASP. Our own scripts take slopes where runs give only forces or Berry phases, impose symmetry and sum rules, find the modes, and apply Gonze and Lee's formulas."}, "caution": "Some of these results are doubtful; see the notes after them.", "structure": {"cell": {"a": 5.191, "b": 7.995, "c": 13.178, "beta": 111.23}, "sites": [["Ca", "4e", 0.015, 0.1803, 0.2258], ["Cu", "4e", 0.3146, 0.64, 0.6111], ["P", "4e", 0.3271, 0.2017, 0.0158], ["P", "4e", 0.4147, 0.0272, 0.6658], ["O", "4e", 0.1136, 0.1882, 0.9036], ["O", "4e", 0.1829, 0.0433, 0.7082], ["O", "4e", 0.2522, 0.1018, 0.1003], ["O", "4e", 0.315, 0.1061, 0.5478], ["O", "4e", 0.3264, 0.6218, 0.7647], ["O", "4e", 0.3752, 0.6646, 0.4731], ["O", "4e", 0.4987, 0.6505, 0.1552]], "relaxed_in": "HSEsol", "starting_structure": "a measured one from the Crystallography Open Database"}, "values": {"electronic_permittivity": 2.85, "static_permittivity": 7.6, "refractive_index": 1.688, "birefringence": 0.058, "lowest_optical_vibration_at_Γ_in_cm⁻¹": 81, "highest_vibration_at_Γ_without_the_longitudinal_shift_in_cm⁻¹": 1232, "highest_vibration_at_Γ_with_the_longitudinal_shift_in_cm⁻¹": 1244}, "notes_on_the_results": {"notes": ["Our DFT code calculated the response to a field and the vibrations at Γ by perturbation theory in HSEsol, for the relaxed crystal, in its magnetic order. The force constants come from a coarser k-mesh than usual, on which soft polar vibrations come out too soft.", "Electronic permittivity ε∞, with the ions held: 2.92 along b, and from 2.72 to 2.91 in the plane of a and c, with a mean of 2.85. Well below the gap and above the vibrations, the mean gives a refractive index of 1.688, and the birefringence is 0.058.", "Born charges in e, as means over directions, with their range over an element's sites: Ca +2.54, Cu +2.11, P +3.62 to +3.64, O −1.80 to −1.64.", "Static permittivity, with the ions free and the cell held: 7.64 along b, and from 7.00 to 8.05 in the plane of a and c, with a mean of 7.56. Of the 4.71 that the ions add to the mean, 0.76 comes from the vibration at 180 cm⁻¹ (kinetic energy 50% Ca, 31% O and 12% Cu) and 0.38 from that at 185 cm⁻¹ (34% O, 29% Cu, 27% Ca and 11% P). The lowest vibration that adds 0.1 or more is at 118 cm⁻¹ (43% Ca, 41% O and 11% Cu), and adds 0.16. The polar vibrations' mean frequency, weighted by what each adds and taken over inverse squares, is 210 cm⁻¹.", "Optical vibrations at Γ, without the longitudinal shift, run from 81 to 1232 cm⁻¹, and number 129. The lowest one's kinetic energy is 39% O, 24% Cu, 21% Ca and 16% P, and the highest one's 57% O and 43% P. With the field that a long polar wave brings, the highest frequency in any direction is 1244 cm⁻¹."]}, "run_times": {"this_calculation": ["Our DFT code, HSEsol DFPT Γ-point phonons with their ground state (44 atoms, 18 k-points, spin-polarised): 9.5 h on 32 vCPUs (AMD EPYC).", "Our DFT code, HSEsol single point (44 atoms, 12 k-points, spin-polarised): 13 min on 16 vCPUs (Intel Xeon).", "Our DFT code, HSEsol DFPT permittivity and Born charges with their ground state (44 atoms, 12 k-points, spin-polarised): 32 min on 32 vCPUs (AMD EPYC).", "Together these used 325 vCPU-hours."]}}